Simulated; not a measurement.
{"formula": "Al4(P2S6)3", "space_group": "C2", "property": "point defect", "of": {"defect": "Cl on S's site", "site": ["S", "4c", 0.0773, 0.0158, 0.7556]}, "method": {"name": "DD-RSH-CAM supercell at one k-point, with the atoms held where r²SCAN+rVV10 left them after a search in PBEsol, and corrected for its size", "program": "VASP 6.6.1, with our DFT code for the band gap and the permittivities, and pydefect 0.10.1 for the correction", "known_error": "Seventeen donors' levels were 0.19 eV from measured ones on average, but the six deeper than 0.1 eV were 0.4 off and the worst 1.7."}, "notes": ["Only the nearest neighbours are listed, so longer bonds may be left out.", "The remaining notes are on the crystal's structure and ground state.", "The gap in r²SCAN+rVV10 is typically 20 to 30% too narrow, by our tests."], "values": {"host_band_gap_eV": 3.7, "stable_charges": [1, -1], "transition_levels": [{"charges": "+1/-1", "above_valence_band_eV": 2.09, "below_conduction_band_eV": 1.61}]}, "structure": {"cell": {"a": 17.579, "b": 10.152, "c": 6.72, "beta": 106.93}, "sites": [["Al", "2a", 0, 0, 0], ["Al", "2a", 0, 0.3489, 0], ["Al", "4c", 0.1741, 0.5222, 0.0011], ["P", "4c", 0.015, 0.6827, 0.1686], ["P", "4c", 0.1462, 0.1757, 0.8327], ["P", "4c", 0.1881, 0.1874, 0.1693], ["S", "4c", 0.08, 0.8466, 0.2535], ["S", "4c", 0.0773, 0.0158, 0.7556], ["S", "4c", 0.0784, 0.1773, 0.2327], ["S", "4c", 0.0853, 0.5127, 0.2326], ["S", "4c", 0.087, 0.6712, 0.7557], ["S", "4c", 0.0859, 0.3555, 0.7675], ["S", "4c", 0.246, 0.3584, 0.2469], ["S", "4c", 0.2467, 0.1782, 0.7478], ["S", "4c", 0.2485, 0.5214, 0.7483]], "relaxed_in": "r²SCAN+rVV10", "starting_structure": "a calculated one from the Materials Project"}, "ground_state": {"method": "r²SCAN+rVV10", "program": "our DFT code", "energy_above_hull_meV_per_atom": 0, "magnetic_order": "none"}, "notes_on_the_results": {"notes": ["Charges from +1 to −1 were calculated, in a supercell of 56 atoms whose images lie 10.2 Å apart. There, at one mean-value k-point, away from Γ, VASP relaxed 13 defect structures with PBEsol, and then, with r²SCAN+rVV10, the best at each charge that the defect held. A relaxation stops, often at its first step in the second functional, once it is predicted to gain under 4 meV more in the first or 8 meV in the second, and that gain is counted. One that runs out of steps may have up to 50 meV left. The size correction (after Kumagai and Oba) uses a static permittivity of 4.6 to 11.2 by axis. Of three sites it is on the one that is lowest at a charge of +1, by 0.13 and 0.43 eV in PBEsol. Its other charges were started only there, and on another site its levels may differ. Of the nine sites that S has, only three were calculated.", "VASP then ran DD-RSH-CAM on three of the defect's structures and on the perfect cell, with the atoms held. Those are the states that were stable in r²SCAN or might become so, and the hybrid hasn't tested any other charge. The valence-band top is the perfect cell's highest level, moved by r²SCAN's step from its k-point to the true top, and the gap of 3.7 eV is DD-RSH-CAM's by our DFT code. DD-RSH-CAM's share of exact exchange falls from 100% at short range to 18% at long range, which is the inverse of the crystal's electronic permittivity, and is half way between at 0.4 Å.", "As the Fermi level rises through the gap, the defect's charge goes from +1 to −1. (+1/−1) lies 2.09 eV above the valence-band top and 1.61 eV below the conduction-band bottom. It takes more than one electron at once (negative U), and there the charge 0 lies 0.14 eV higher.", "Counting from the valence-band top, the study from r²SCAN+rVV10's energies, in HSE06's gap of 3.2 eV, has (+1/−1) at 1.81 eV. That puts (+1/−1) 1.40 eV below HSE06's conduction-band bottom.", "At a charge of +1, it has 1 P at 2.04 Å, where S had 1 P at 2.00 Å and 1 Al at 2.42 Å (of which 1 Al is now 2.97 Å away). At a charge of −1, it has 1 Al at 2.16 Å, where S had 1 P at 2.00 Å and 1 Al at 2.42 Å (of which 1 P is now 2.72 Å away), and lies 0.7 Å off the site."]}, "run_times": {"this_property": ["Our DFT code, r²SCAN DFPT permittivity and Born charges with their ground state (28 atoms, 32 k-points, further k-points of its own for the field's response): 67 s on 16 vCPUs (AMD EPYC).", "Our DFT code, RPA@r²SCAN dielectric matrix at one q-point with its ground state (28 atoms, 2 k-points, 2,393 empty bands, 100 eV screening cutoff): 2.8 min on 16 vCPUs (AMD EPYC).", "Our DFT code, DD-RSH-CAM single point (28 atoms, 30 k-points): 3.4 min on 32 vCPUs (AMD EPYC).", "Our DFT code, DD-RSH-CAM's screened stand-in single point with band energies (28 atoms, 30 k-points, bands at 3 k-points): 3.8 min on 32 vCPUs (AMD EPYC).", "Our DFT code, r²SCAN single point (28 atoms, 24 k-points): 21 s on 4 vCPUs (AMD EPYC).", "Our DFT code, r²SCAN single point (28 atoms, 60 k-points): 12 s on 16 vCPUs (AMD EPYC).", "Our DFT code, r²SCAN single point with band energies, 3 runs (28 atoms): from 12 s (24 k-points, bands at 17 k-points) to 31 s (24 k-points, bands at 67 k-points) on 16 vCPUs (AMD EPYC), summing to 55 s.", "Our DFT code, HSE06 single point with band energies (28 atoms, 30 k-points, bands at 3 k-points): 3.5 min on 32 vCPUs (AMD EPYC).", "Our DFT code, r²SCAN DFPT Γ-point phonons, permittivity and Born charges with their ground state (28 atoms, 32 k-points, further k-points of its own for the field's response): 3.2 min on 16 vCPUs (AMD EPYC).", "pydefect, finite-size charge corrections, 14 runs: 2 s each on 4 vCPUs, summing to 28 s.", "Its runs, timed or not, include those on the perfect crystal, and the semilocal search for the defect's structures."]}}